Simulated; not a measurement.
{"material": "amorphous SiO₂/largely crystalline HfO₂ with an oxide layer of 75% Ti and 25% Sr", "family": "dipole layers between amorphous silica and largely crystalline hafnia", "design": {"dopant": "Ti", "codopant": "Sr", "share": 25}, "added_cations_1e14_per_cm2": {"Sr": 1.81, "Ti": 5.44}, "method": "Learned potentials made this structure. NEP89 quenched the two films, and PET-MAD relaxed them, and then, with every mass set to 25 u, melted the middle of the stack at 5000 K, held it at 3200 K for 4.5 ps, cooled it to 1400 K in 9 ps and then to 100 K, and relaxed it. r²SCAN at 500 eV (PAW, Γ point, dipole correction) then relaxed it for up to 12 steps, towards 0.12 eV/Å. Atoms tagged 0 stayed where the potentials put them, and those tagged 2 moved as one body. The undoped stacks' and crystalline oxides' values were calculated beforehand in the DFT code, with the same PAW files. A threshold shift is the vacuum step of a blank, which is the same stack with a layer of HfO₂, less this stack's.", "check_against_measurements": "This method missed its check: for six elements, differences between mean shifts were 0.32 V off, where 0.25 was allowed and predicting no change gives 0.44. That supports a large change's direction, and not its size. The other quantities are unchecked. Measured with Sr alone, in other stacks: the most negative of five caps of unknown dose (Kirsch et al., Applied Physics Letters, 2008), whose shifts were 0.25 to 0.6 V in size (Sivasubramani et al., VLSI Symposium 2007). Measured with Ti alone, in other stacks: about +0.25 V for 1 nm of its oxide (Maeng et al., Applied Physics Letters 96, 082905, 2010).", "limits": "There is no silicon channel, gate metal or fixed charge, and the layer was put at the interface by hand. The potentials have no explicit long-range electrostatics. PET-MAD's energies favour large dipoles more than r²SCAN's do, so it probably exaggerates differences between layers. The slab's free faces can set its gap. The melt's height is fixed by an assumed volume for each oxide, which the added thickness mostly repeats.", "note": "This is one small glass. Its step scatters from glass to glass by 0.6 to 1.2 V, depending on the layer, so only the mean of many is a prediction. A state's shares are as the DFT code divides it among the atoms, and another division would give other shares.", "zero_of_the_shifts": "The blank only adds HfO₂ to HfO₂, which should shift nothing, yet its vacuum step lies 0.26 ± 0.05 V from that of the stack with no layer, for an unknown cause. So the zero of these shifts is unsure by about that much, and those from the blank were mostly more negative than the measured ones.", "threshold_shift_of_all_cells_V": {"mean": -0.443, "standard_error": 0.079, "cells": 128, "mean_from_the_stack_with_no_layer": -0.178}, "r2SCAN": {"vacuum_step_hafnia_less_silica_eV": 0.579, "slab_gap_eV": 3.067, "highest_filled_state_shares": {"Si": 0.01, "O": 0.94, "Hf": 0.03, "Sr": 0.02, "Ti": 0.0}, "lowest_empty_state_shares": {"Si": 0.02, "O": 0.2, "Hf": 0.01, "Sr": 0.0, "Ti": 0.77}, "threshold_shift_V": -2.206, "largest_force_left_eV_per_angstrom": 0.102, "dopants": {"Sr": {"effective_coordination_number": 5.85, "oxygen_bond_angstrom": 2.514, "share_of_its_oxygens_on_Si": 0.69, "share_of_its_oxygens_on_Hf": 0.31}, "Ti": {"effective_coordination_number": 4.68, "oxygen_bond_angstrom": 1.888, "share_of_its_oxygens_on_Si": 0.21, "share_of_its_oxygens_on_Hf": 0.71}}, "Si_O_Si_bridges": 43, "oxygens_on_one_Si": 10, "O_O_bonds": 0}, "structure_from_the_learned_potentials": {"cell_angstrom": [10.5, 10.5, 29.0], "elements": "Si Si O O Si O O Si O Si Si Si O O O O Si Si O O O O Si O O O O O Si O Si O O O O O Si O Si O Si O O O O O O O O O Si O Si Si Si Si O Si O O O O O Si Si O O O O O O Si O O O O O O Hf O O O O O Hf O O Hf O Hf O O Hf O O O Hf Hf O Hf Hf O O Hf O O O O Hf Hf O Hf Hf Hf O O O O Hf O O O O O O O Hf O Hf Hf O O Hf O O O O Hf Hf Hf O Hf O O O Sr O O Ti O O O Ti Ti Ti Ti Sr O O O Ti O O O O O", "tags": "1001111011100101110100101010010110101001110001111110100011100001001110101122122121122222211111211212222112122221212111122211111121222121212111221111111111111111111111", "positions_angstrom": [[6.681, 4.605, 12.288], [10.06, 7.42, 6.377], [2.42, 7.739, 7.516], [3.41, 8.004, 9.849], [2.543, 1.179, 11.997], [0.765, 3.435, 9.618], [6.845, 5.065, 10.68], [6.4, 3.985, 6.924], [5.726, 10.046, 10.615], [1.573, 0.02, 14.549], [8.338, 1.875, 12.326], [7.18, 6.887, 6.071], [9.618, 8.591, 7.429], [2.302, 7.698, 12.206], [2.889, 2.609, 8.44], [1.104, 9.234, 10.102], [10.168, 3.384, 10.792], [7.975, 4.707, 9.559], [6.654, 5.325, 5.981], [10.281, 4.815, 11.614], [2.307, 5.9, 5.72], [6.117, 7.909, 5.34], [3.816, 4.055, 11.636], [0.992, 3.598, 6.914], [4.171, 4.293, 10.065], [8.722, 7.001, 5.511], [0.988, 6.709, 10.198], [6.251, 1.048, 8.488], [8.091, 9.01, 7.794], [7.667, 3.365, 12.595], [3.432, 8.661, 8.366], [1.677, 1.108, 10.636], [0.521, 9.501, 13.86], [0.709, 1.144, 8.361], [8.782, 3.409, 9.968], [4.889, 4.062, 7.493], [2.781, 6.456, 13.184], [2.571, 5.163, 8.194], [4.986, 8.916, 5.965], [2.765, 5.147, 12.182], [1.565, 0.129, 9.362], [9.502, 7.342, 11.922], [0.806, 8.001, 5.473], [0.138, 6.085, 7.138], [6.625, 2.439, 6.343], [4.26, 6.539, 13.831], [8.256, 0.849, 13.539], [5.093, 8.35, 12.318], [9.906, 2.213, 11.871], [8.943, 6.044, 9.683], [1.966, 7.935, 10.645], [2.778, 10.134, 8.359], [10.099, 6.281, 10.873], [1.266, 2.675, 8.249], [3.678, 4.028, 8.56], [6.469, 0.862, 6.863], [5.175, 4.138, 12.482], [4.985, 9.958, 12.101], [5.766, 8.554, 15.265], [7.447, 4.266, 8.123], [7.717, 10.283, 6.807], [4.834, 8.659, 7.572], [3.55, 8.438, 5.279], [6.88, 0.357, 9.841], [1.484, 5.181, 6.968], [7.299, 7.582, 7.557], [3.302, 2.575, 11.865], [7.844, 9.569, 9.308], [7.645, 1.24, 10.931], [5.354, 0.035, 5.938], [5.598, 0.37, 13.242], [2.321, 7.546, 5.901], [7.85, 9.17, 18.029], [4.967, 2.985, 17.803], [3.671, 4.296, 23.67], [6.116, 7.79, 23.718], [7.888, 0.794, 20.061], [6.436, 6.038, 21.906], [7.553, 0.79, 22.186], [8.289, 6.563, 17.824], [3.715, 6.035, 21.709], [9.513, 2.856, 14.894], [10.171, 7.845, 19.348], [8.97, 9.538, 21.709], [7.554, 4.289, 22.192], [8.924, 7.791, 23.666], [3.67, 0.791, 23.661], [2.304, 7.787, 22.187], [6.111, 0.786, 23.711], [1.175, 0.72, 18.196], [5.101, 8.981, 17.931], [2.96, 9.802, 14.918], [9.15, 9.666, 19.583], [7.359, 2.67, 18.285], [8.918, 0.792, 23.662], [0.928, 4.802, 16.589], [9.366, 8.179, 16.896], [10.218, 6.038, 23.295], [5.603, 5.849, 18.246], [2.305, 4.29, 22.192], [4.969, 9.536, 23.289], [6.435, 2.54, 21.903], [1.19, 9.539, 21.908], [9.425, 1.349, 15.937], [10.035, 2.14, 17.716], [6.115, 4.285, 23.721], [2.538, 4.275, 20.05], [8.963, 2.544, 21.709], [4.967, 6.037, 23.297], [2.301, 0.79, 22.19], [3.714, 2.546, 21.711], [9.227, 6.166, 19.599], [7.556, 7.788, 22.191], [3.739, 2.486, 19.548], [1.186, 6.038, 21.9], [10.418, 0.832, 19.829], [6.932, 5.984, 13.097], [7.761, 7.714, 20.15], [9.003, 2.453, 19.494], [8.922, 4.296, 23.667], [3.718, 9.536, 21.705], [1.184, 2.539, 21.9], [5.045, 0.838, 19.16], [2.652, 7.784, 20.028], [2.749, 9.89, 17.795], [2.214, 2.555, 18.136], [9.331, 8.503, 13.741], [8.746, 9.62, 15.433], [10.217, 9.538, 23.296], [3.865, 6.096, 19.644], [0.866, 7.786, 23.717], [0.86, 0.79, 23.719], [4.966, 2.539, 23.296], [10.327, 4.43, 19.265], [0.865, 4.286, 23.717], [10.194, 9.908, 17.76], [3.674, 7.789, 23.66], [3.858, 9.432, 19.534], [10.216, 2.539, 23.294], [6.524, 7.696, 18.542], [1.746, 6.255, 14.393], [6.756, 10.373, 14.826], [6.44, 9.537, 21.898], [8.964, 6.04, 21.709], [3.514, 7.508, 16.339], [7.126, 7.694, 10.951], [5.145, 0.433, 16.189], [7.386, 8.685, 13.259], [6.265, 4.186, 18.783], [7.784, 4.415, 20.001], [2.633, 5.719, 18.056], [1.808, 1.185, 13.412], [3.946, 9.258, 16.386], [5.824, 7.476, 13.8], [1.394, 4.26, 18.243], [1.995, 6.488, 16.355], [10.142, 4.927, 14.385], [9.252, 7.115, 15.073], [5.05, 4.132, 20.069], [5.121, 7.728, 20.011], [5.938, 1.416, 17.582], [0.781, 7.643, 16.77], [2.594, 0.736, 20.014], [3.463, 10.364, 11.819], [0.951, 0.723, 15.882], [7.412, 1.198, 16.256]]}, "structure_after_r2SCAN": {"cell_angstrom": [10.5, 10.5, 29.0], "elements": "Si Si O O Si O O Si O Si Si Si O O O O Si Si O O O O Si O O O O O Si O Si O O O O O Si O Si O Si O O O O O O O O O Si O Si Si Si Si O Si O O O O O Si Si O O O O O O Si O O O O O O Hf O O O O O Hf O O Hf O Hf O O Hf O O O Hf Hf O Hf Hf O O Hf O O O O Hf Hf O Hf Hf Hf O O O O Hf O O O O O O O Hf O Hf Hf O O Hf O O O O Hf Hf Hf O Hf O O O Sr O O Ti O O O Ti Ti Ti Ti Sr O O O Ti O O O O O", "tags": "1001111011100101110100101010010110101001110001111110100011100001001110101122122121122222211111211212222112122221212111122211111121222121212111221111111111111111111111", "positions_angstrom": [[6.712, 4.484, 12.288], [10.06, 7.42, 6.377], [2.42, 7.739, 7.516], [3.406, 7.954, 9.818], [2.587, 1.066, 11.945], [0.796, 3.426, 9.625], [6.885, 4.954, 10.689], [6.4, 3.985, 6.924], [5.722, 9.965, 10.55], [1.61, -0.122, 14.448], [8.373, 1.769, 12.311], [7.18, 6.887, 6.071], [9.618, 8.591, 7.429], [2.264, 7.54, 12.146], [2.889, 2.609, 8.44], [1.1, 9.172, 10.048], [10.177, 3.326, 10.779], [8.001, 4.63, 9.558], [6.654, 5.325, 5.981], [10.25, 4.769, 11.583], [2.307, 5.9, 5.72], [6.117, 7.909, 5.34], [3.862, 3.925, 11.594], [0.992, 3.598, 6.914], [4.228, 4.264, 10.041], [8.722, 7.001, 5.511], [0.983, 6.641, 10.106], [6.251, 1.048, 8.488], [8.091, 9.01, 7.794], [7.702, 3.253, 12.607], [3.432, 8.661, 8.366], [1.637, 1.049, 10.637], [0.518, 9.44, 13.702], [0.709, 1.144, 8.361], [8.824, 3.324, 9.901], [4.889, 4.062, 7.493], [2.758, 6.284, 13.097], [2.571, 5.163, 8.194], [4.986, 8.916, 5.965], [2.75, 4.962, 12.11], [1.545, 0.096, 9.351], [9.506, 7.323, 11.806], [0.806, 8.001, 5.473], [0.138, 6.085, 7.138], [6.625, 2.439, 6.343], [4.252, 6.401, 13.694], [8.247, 0.625, 13.4], [5.096, 8.196, 12.197], [9.924, 2.13, 11.822], [8.95, 5.972, 9.63], [1.953, 7.86, 10.596], [2.778, 10.134, 8.359], [10.104, 6.224, 10.811], [1.266, 2.675, 8.249], [3.678, 4.028, 8.56], [6.469, 0.862, 6.863], [5.205, 4.015, 12.462], [4.953, 9.8, 12.02], [5.788, 8.351, 15.188], [7.447, 4.266, 8.123], [7.717, 10.283, 6.807], [4.834, 8.659, 7.572], [3.55, 8.438, 5.279], [6.869, 0.326, 9.834], [1.484, 5.181, 6.968], [7.299, 7.582, 7.557], [3.428, 2.405, 11.726], [7.862, 9.561, 9.3], [7.629, 1.224, 10.896], [5.354, 0.035, 5.938], [5.54, 0.21, 13.172], [2.321, 7.546, 5.901], [7.837, 8.931, 17.889], [4.942, 2.768, 17.66], [3.677, 4.04, 23.522], [6.122, 7.534, 23.57], [7.881, 0.538, 19.903], [6.442, 5.782, 21.758], [7.559, 0.534, 22.038], [8.288, 6.316, 17.652], [3.721, 5.779, 21.561], [9.575, 2.558, 14.679], [10.147, 7.592, 19.124], [8.976, 9.282, 21.561], [7.56, 4.033, 22.044], [8.93, 7.534, 23.518], [3.676, 0.535, 23.513], [2.311, 7.531, 22.039], [6.117, 0.53, 23.562], [1.178, 0.492, 18.074], [5.077, 8.734, 17.799], [2.971, 9.594, 14.774], [9.144, 9.438, 19.447], [7.336, 2.422, 18.174], [8.924, 0.536, 23.514], [0.934, 4.577, 16.47], [9.388, 7.949, 16.801], [10.224, 5.782, 23.147], [5.597, 5.609, 18.113], [2.311, 4.033, 22.044], [4.976, 9.28, 23.141], [6.441, 2.284, 21.755], [1.196, 9.283, 21.76], [9.429, 1.122, 15.825], [10.006, 1.916, 17.589], [6.121, 4.029, 23.573], [2.546, 4.026, 19.899], [8.97, 2.287, 21.561], [4.973, 5.781, 23.149], [2.307, 0.534, 22.042], [3.72, 2.29, 21.563], [9.213, 5.921, 19.452], [7.562, 7.532, 22.043], [3.742, 2.248, 19.41], [1.192, 5.782, 21.752], [10.417, 0.602, 19.701], [6.979, 5.85, 13.096], [7.76, 7.449, 19.995], [8.994, 2.209, 19.367], [8.928, 4.04, 23.519], [3.724, 9.28, 21.557], [1.19, 2.283, 21.752], [5.044, 0.615, 19.01], [2.65, 7.536, 19.864], [2.735, 9.642, 17.65], [2.204, 2.322, 18.003], [9.325, 8.428, 13.65], [8.748, 9.469, 15.344], [10.223, 9.281, 23.148], [3.885, 5.858, 19.511], [0.872, 7.53, 23.569], [0.867, 0.534, 23.571], [4.973, 2.282, 23.148], [10.335, 4.198, 19.133], [0.871, 4.03, 23.569], [10.191, 9.687, 17.629], [3.68, 7.533, 23.512], [3.84, 9.176, 19.405], [10.222, 2.283, 23.146], [6.518, 7.455, 18.399], [1.725, 6.032, 14.29], [6.738, 10.198, 14.722], [6.447, 9.281, 21.75], [8.97, 5.784, 21.561], [3.529, 7.267, 16.167], [7.134, 7.614, 10.894], [5.145, 0.191, 16.079], [7.36, 8.548, 13.172], [6.266, 3.949, 18.651], [7.791, 4.177, 19.845], [2.647, 5.481, 17.925], [1.908, 1.101, 13.38], [3.925, 9.028, 16.275], [5.824, 7.32, 13.719], [1.405, 4.027, 18.134], [2.01, 6.257, 16.248], [10.093, 4.728, 14.406], [9.295, 6.992, 14.922], [5.061, 3.887, 19.941], [5.128, 7.49, 19.877], [5.926, 1.212, 17.447], [0.814, 7.425, 16.645], [2.599, 0.487, 19.86], [3.431, 10.208, 11.702], [0.982, 0.53, 15.797], [7.39, 1.072, 16.076]]}, "run_times": ["melt and quench of 2 cells with the learned potential PET-MAD, 64 runs (166 atoms): 2,059 to 6,243 s each on 4 vCPUs (AMD EPYC, Intel Xeon).", "r²SCAN relaxation, 128 runs (166 atoms): 95 to 902 s each on 16 vCPUs (AMD EPYC, Intel Xeon).", "HSE06 single point, 4 runs (166 atoms): 474 to 616 s each on 16 vCPUs (AMD EPYC)."]}